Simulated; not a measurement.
{"formula": "NaMgMnBr5", "space_group": "C2/c", "property": "Bader charges", "method": {"name": "r²SCAN+U+rVV10 (U = 1.7 eV on Mn), with Bader's analysis of the density", "program": "our DFT code", "known_error": "In our tests on over 100 crystals, our DFT code's and VASP's mean charges of an element differed by 0.01 e in the median, and by about 0.3 e at most, in perchlorates, where our DFT code's match a calculation with all the electrons."}, "notes": ["Sites are numbered by element in the order of the structure's list, and are given only where an element's atoms differ by 0.05 e or more.", "A Bader charge is not an oxidation state: in a salt it's usually smaller, and in an alloy it also counts how the atoms share the space.", "Our own script averages the atoms' charges, and gives any maximum of the density on a bond between two like atoms of a non-metal or metalloid to those atoms.", "The remaining notes are on the crystal's structure and ground state.", "In our tests on five chlorides and bromides, the gap in r²SCAN with a U was up to 1.5 eV too narrow.", "r²SCAN+U+rVV10 can choose the wrong magnetic order, or give one to a crystal that really has none."], "structure": {"cell": {"a": 8.69, "b": 11.89, "c": 9.661, "beta": 111.91}, "sites": [["Na", "4e", 0, 0.3479, 0.25], ["Mg", "4a", 0, 0, 0], ["Mn", "4e", 0, 0.686, 0.25], ["Br", "4e", 0, 0.0901, 0.25], ["Br", "8f", 0.1427, 0.193, 0.6242], ["Br", "8f", 0.1835, 0.4367, 0.9566]], "relaxed_in": "r²SCAN+U+rVV10 (U = 1.7 eV on Mn)", "starting_structure": "a calculated one from the Alexandria database"}, "values": {"mean_charges_e": {"Na": 0.9, "Mg": 1.72, "Mn": 1.31, "Br": -0.79}, "charges_of_unlike_sites_e": {"Br1": -0.85, "Br2": -0.77, "Br3": -0.77}, "mean_basin_volumes_Å3": {"Na": 11.5, "Mg": 6.0, "Mn": 14.7, "Br": 39.9}}, "ground_state": {"method": "r²SCAN+U+rVV10", "program": "our DFT code", "energy_above_hull_meV_per_atom": 86, "magnetic_order": "antiferromagnetic"}, "run_times": {"this_property": ["Our DFT code, r²SCAN+U+rVV10 single point with Bader charges (32 atoms, 48 k-points, spin-polarised): 1.7 min on 16 vCPUs (Intel Xeon)."]}}